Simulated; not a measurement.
{"subject": "Diffusion of one Mg adatom at a close-packed step of Pt(100)", "series": ["Adatoms at a close-packed step of Pt(100), in which the adatom changes", "Mg adatoms at a close-packed step of metals' fcc (100) faces, in which the substrate's metal changes"], "substrate": "The cell has Pt₈₀ and one adatom, in 11.10 × 12.72 Å at 84°, and is 23.7 Å high. It was cut from the fcc crystal (a = 3.926 Å in r²SCAN+rVV10), with close-packed rows along x, and its lowest 40 atoms are held. The slab is the vicinal (9 1 1) face, whose straight steps have no kinks and lie only four or five rows apart. The clean slab was relaxed in each semilocal method, also from one random shake, which found nothing lower by over 0.02 eV. No other reconstruction was tried, whatever the real face does.", "method": {"r²SCAN+rVV10": "Plane-wave PAW in the DFT code, with a cutoff of 570 eV (the middle of a smooth one), 3 × 3 k-points centred on Γ, Gaussian smearing of 0.15 eV extrapolated to zero, and a dipole correction. Sites and saddles were run without spin, unless a test of each found a lower magnetic state. Each site and saddle is converged to 0.03 eV/Å on DFT's own forces, and each saddle's DFT curvature along its path is negative or nearly zero, unless a doubt says otherwise. Forces had an SCF tolerance of 1e-6 eV an atom, which is looser than the default. Each energy had the default, and the program's search for lower electronic states.", "PBEsol": "Converged in the same way at its own lattice constant (-0.2%), with a cutoff of 420 eV. Its points began at r²SCAN+rVV10's, and it had no search of its own for other sites or paths.", "RPBE": "Converged in the same way at its own lattice constant (+1.7%), with a cutoff of 420 eV. Its points began at r²SCAN+rVV10's, and it had no search of its own for other sites or paths.", "search": "The learned potential PET-MAD-S v1.6.0 and then PET-OMAD-S v1.0.0, corrected to this case's 25 r²SCAN+rVV10 points, proposed the structures. From 25 unlike places it found 4 sites and traced 6 paths between sites, and 1 exchange with one surface atom, of which DFT followed the lowest if it came within about 0.6 eV of the hops. Every energy here is DFT's, but which sites a saddle joins, and the stability of each point in other directions, rest on that corrected potential.", "left_out": "The energies have no zero-point or thermal part, and no spin–orbit coupling. The cell is neutral, and the surface has no defects but those named."}, "known_errors": ["Against 5 measured barriers along steps, r²SCAN+rVV10's median error is 35% (0.27 eV), and against 10 measured Ehrlich–Schwoebel barriers it is 0.15 eV (120% of their mean size), with 0.68 eV the worst. PBEsol's are 39% and 136%, and RPBE's 30% and 98%. Always guessing the median measured value would err by 18% and 0.05 eV (44%), so both miss our marks. It was noticed afterwards that one measured descent probably counts from a trap at the step's brink. Counted so, r²SCAN+rVV10's median error falls to 0.10 eV (85%), which still misses. Real steps have kinks, at which descent can be easier. On flat faces, mostly of metals, r²SCAN+rVV10's barriers have a median error of 26% against 87 measurements, which misses our mark of 20%.", "Against 26 measured adsorption energies of metal atoms, nearly all on metals, r²SCAN+rVV10's median error is 26% (0.53 eV; always guessing the measured median gives 15%), and it binds too strongly in 21. That misses our mark of 10%.", "A harder search from other starts, begun on another potential, was made for 7 random cases of this sort (1 slower one had not ended, and may do worse). It changed none of 27 barriers by over 0.03 eV, and 1 more had a value in only one of the searches. Rearranged structures are only met by chance, and it met one over 0.1 eV below the usual search's lowest in none of those cases.", "In 4 random cases at steps, one more layer with a finer k-mesh and more vacuum changed barriers by a mean of 0.02 eV (4% of their mean size) and at most 0.05 eV, and adsorption energies by a mean of 0.01 eV (1% or less of their mean size) and at most 0.01 eV. It changed one case's Ehrlich–Schwoebel barriers by more, from +0.09 to -0.06 eV by a hop, and from -0.07 to -0.16 by exchange. Wider terraces weren't tried. "], "meanings": "An adsorption energy is from the clean slab and the free atom, and is negative where the atom binds. The terrace's hop runs along the step, between the first and second rows behind the edge's own. A barrier for descending counts from the lowest site at the brink, or from the terrace's if the brink has none. An Ehrlich–Schwoebel barrier is the descent's saddle less that of the terrace's hop. In an exchange the adatom takes the place of an atom of the edge, and pushes it out to the step's foot. Exchange on the terrace and along the foot isn't covered, though on some (100) faces it is the terrace's easier move.", "doubts": ["Some of these results are doubtful; see the notes after them."], "energies_eV": {"barrier for hopping on the terrace": {"r²SCAN+rVV10": 0.786, "PBEsol": 0.75, "RPBE": 0.719}, "barrier for hopping along the step's foot": {"r²SCAN+rVV10": 0.467, "PBEsol": 0.454, "RPBE": 0.432}, "barrier for descending by a hop": {"r²SCAN+rVV10": 0.933, "PBEsol": 0.922, "RPBE": 0.829}, "Ehrlich–Schwoebel barrier, by a hop": {"r²SCAN+rVV10": 0.293, "PBEsol": 0.285, "RPBE": 0.222}, "barrier for descending by exchange": {"r²SCAN+rVV10": 1.113, "PBEsol": 1.228, "RPBE": 0.874}, "Ehrlich–Schwoebel barrier, by exchange": {"r²SCAN+rVV10": 0.473, "PBEsol": 0.592, "RPBE": 0.266}, "energy at the step's foot, from the terrace": {"r²SCAN+rVV10": -0.332, "PBEsol": -0.326, "RPBE": -0.291}, "adsorption energy at the step's foot": {"r²SCAN+rVV10": -4.401, "PBEsol": -4.164, "RPBE": -3.443}}, "agreement_between_methods": ["The barrier for hopping along the step's foot spans 0.035 eV among these 3 methods, or 8% of their mean size.", "The adsorption energy at the step's foot spans 0.958 eV among these 3 methods, or 24% of their mean size.", "Of descent by a hop and descent by exchange, descent by a hop is lower in r²SCAN+rVV10, PBEsol and RPBE.", "They agree on the sign of each energy that more than one of them gives."], "rates_per_second": {"about": "At 25, 100, 250 and 400 °C, for crossing one copy of that saddle from the site that its barrier counts from, by transition-state theory with no tunnelling or recrossing. Every method takes r²SCAN+rVV10's prefactors, which treat the adatom alone, on a held slab, as a quantum harmonic oscillator. The prefactors haven't been checked against measurements, and an error of 0.1 eV in a barrier changes a rate 49-fold at 25 °C and 5.6-fold at 400 °C.", "hopping on the terrace": {"prefactor": "5.8e12, 5.7e12, 5.7e12, 5.7e12 (from vibrations of 6.1, 6.1 and 8.6 THz at the site, and 6.0 and 9.4 THz across the saddle)", "r²SCAN+rVV10": "3.0e-1, 1.4e2, 1.5e5, 7.4e6", "PBEsol": "1.2e0, 4.2e2, 3.4e5, 1.4e7", "RPBE": "4.1e0, 1.1e3, 6.7e5, 2.3e7", "fastest_over_slowest": "14, 8, 4.4, 3.2"}, "hopping along the step's foot": {"prefactor": "6.2e12, 6.1e12, 6.0e12, 6.0e12 (from vibrations of 5.4, 5.9 and 8.3 THz at the site, and 4.8 and 9.2 THz across the saddle)", "r²SCAN+rVV10": "7.9e4, 3.0e6, 1.9e8, 1.9e9", "PBEsol": "1.3e5, 4.5e6, 2.6e8, 2.4e9", "RPBE": "3.1e5, 8.9e6, 4.2e8, 3.5e9", "fastest_over_slowest": "3.9, 3, 2.2, 1.8"}, "descending by a hop": {"prefactor": "5.9e12, 5.8e12, 5.8e12, 5.7e12 (from vibrations of 5.8, 5.9 and 8.6 THz at the site, and 5.7 and 9.0 THz across the saddle)", "r²SCAN+rVV10": "9.9e-4, 1.5e0, 5.9e3, 5.9e5", "PBEsol": "1.5e-3, 2.0e0, 7.5e3, 7.2e5", "RPBE": "5.7e-2, 3.7e1, 5.9e4, 3.6e6", "fastest_over_slowest": "57, 25, 10, 6"}, "descending by exchange": {"prefactor": "5.8e12, 5.7e12, 5.7e12, 5.7e12 (assumed to be that for hopping on the terrace, so these rates may be tenfold off or more)", "r²SCAN+rVV10": "8.9e-7, 5.3e-3, 1.1e2, 2.6e4", "PBEsol": "1.0e-8, 1.5e-4, 8.4e0, 3.6e3", "RPBE": "9.7e-3, 9.0e0, 2.2e4, 1.6e6", "fastest_over_slowest": "9.6e5, 6.0e4, 2.6e3, 4.5e2"}}, "sites_and_saddles_in_r²SCAN+rVV10": {"terrace site": {"nearest_neighbours_A": "1 Pt at 2.60, 3 Pt at 2.61", "distance_beyond_the_edge's_row_A": -4.07, "height_over_the_edge's_row_A": 1.83, "most_displaced_atom_of_the_slab": "Pt, by 0.08 Å", "adatom's_Bader_charge_e": 1.52, "adatom's_Hirshfeld_moment_muB": 0.0, "change_in_the_work_function_eV": -0.72, "atoms_around_the_adatom_A": "Mg 0.00 0.00 0.00; Pt -1.42 -1.18 -1.84; Pt 1.42 -1.18 -1.84; Pt 1.41 1.62 -1.47; Pt -1.41 1.62 -1.47; Pt 0.00 0.49 -3.55"}, "saddle on the terrace": {"energy_over_the_terrace_site_eV": 0.786, "nearest_neighbours_A": "1 Pt at 2.47, 1 Pt at 2.48", "distance_beyond_the_edge's_row_A": -4.06, "height_over_the_edge's_row_A": 2.12, "most_displaced_atom_of_the_slab": "Pt, by 0.08 Å", "adatom's_Bader_charge_e": 1.4, "adatom's_Hirshfeld_moment_muB": 0.0, "change_in_the_work_function_eV": -0.94, "adatom's_rough_share_of_the_motion_along_the_path": 0.96, "atoms_around_the_adatom_A": "Mg 0.00 0.00 0.00; Pt 0.00 -1.18 -2.17; Pt 0.00 1.71 -1.79; Pt -2.76 -1.10 -2.16; Pt 2.77 -1.10 -2.16; Pt 2.76 1.63 -1.80; Pt -2.76 1.64 -1.80; Pt -1.38 0.53 -3.87; Pt 1.38 0.53 -3.87"}, "site at the brink": {"energy_over_the_terrace_site_eV": 0.147, "nearest_neighbours_A": "1 Pt at 2.60, 1 Pt at 2.61, 2 Pt at 2.63", "distance_beyond_the_edge's_row_A": -1.33, "height_over_the_edge's_row_A": 1.8, "most_displaced_atom_of_the_slab": "Pt, by 0.07 Å", "adatom's_Bader_charge_e": 1.5, "adatom's_Hirshfeld_moment_muB": 0.0, "change_in_the_work_function_eV": -0.79, "atoms_around_the_adatom_A": "Mg 0.00 0.00 0.00; Pt -1.41 -1.14 -1.87; Pt 1.42 -1.14 -1.87; Pt -1.40 1.61 -1.53; Pt 1.41 1.61 -1.53; Pt 0.00 0.58 -3.59"}, "saddle of the descent by a hop": {"energy_over_the_terrace_site_eV": 1.08, "nearest_neighbours_A": "2 Pt at 2.49", "distance_beyond_the_edge's_row_A": 0.56, "height_over_the_edge's_row_A": 2.0, "most_displaced_atom_of_the_slab": "Pt, by 0.08 Å", "adatom's_Bader_charge_e": 1.31, "adatom's_Hirshfeld_moment_muB": 0.0, "change_in_the_work_function_eV": -1.08, "adatom's_rough_share_of_the_motion_along_the_path": 0.99, "atoms_around_the_adatom_A": "Mg 0.00 0.00 0.00; Pt 1.45 -0.24 -2.01; Pt -1.45 -0.24 -2.01; Pt 0.00 1.61 -3.38; Pt 1.39 -2.94 -2.40; Pt -1.39 -2.94 -2.40"}, "saddle of the descent by exchange": {"energy_over_the_terrace_site_eV": 1.259, "nearest_neighbours_A": "1 Pt at 2.50, 1 Pt at 2.52, 1 Pt at 2.61, 1 Pt at 2.85", "distance_beyond_the_edge's_row_A": -0.9, "height_over_the_edge's_row_A": 1.23, "most_displaced_atom_of_the_slab": "Pt, by 1.32 Å, with its neighbours 1 Mg at 2.52, 1 Pt at 2.55, 1 Pt at 2.64, 1 Pt at 2.74 Å", "adatom's_Bader_charge_e": 1.55, "adatom's_Hirshfeld_moment_muB": 0.0, "change_in_the_work_function_eV": -0.46, "adatom's_rough_share_of_the_motion_along_the_path": 0.46, "atoms_around_the_adatom_A": "Mg 0.00 0.00 0.00; Pt -0.89 -1.84 -1.44; Pt -1.10 2.22 -0.46; Pt 2.12 1.12 -1.03; Pt 1.91 -1.62 -1.36; Pt 0.51 0.10 -2.95; Pt -2.14 0.08 -2.98; Pt 0.59 2.86 -2.39; Pt -3.56 1.16 -1.02; Pt -3.60 -1.62 -1.41"}, "site at the step's foot": {"energy_over_the_terrace_site_eV": -0.332, "nearest_neighbours_A": "2 Pt at 2.63, 1 Pt at 2.68, 1 Pt at 2.69, 1 Pt at 2.82", "distance_beyond_the_edge's_row_A": 2.88, "height_over_the_edge's_row_A": 0.12, "most_displaced_atom_of_the_slab": "Pt, by 0.09 Å", "adatom's_Bader_charge_e": 1.56, "adatom's_Hirshfeld_moment_muB": 0.0, "change_in_the_work_function_eV": -0.48, "atoms_around_the_adatom_A": "Mg 0.00 0.00 0.00; Pt -1.44 -1.00 -1.96; Pt 1.45 -0.99 -1.95; Pt -1.39 1.69 -1.55; Pt 1.40 1.69 -1.55; Pt 0.00 -2.77 -0.52; Pt 0.00 0.53 -3.73; Pt -2.79 -2.84 -0.54; Pt 2.80 -2.84 -0.54"}, "saddle along the step's foot": {"energy_over_the_terrace_site_eV": 0.134, "nearest_neighbours_A": "1 Pt at 2.49, 1 Pt at 2.70, 1 Pt at 2.83, 1 Pt at 2.84", "distance_beyond_the_edge's_row_A": 2.51, "height_over_the_edge's_row_A": 0.44, "most_displaced_atom_of_the_slab": "Pt, by 0.26 Å", "adatom's_Bader_charge_e": 1.52, "adatom's_Hirshfeld_moment_muB": 0.0, "change_in_the_work_function_eV": -0.54, "adatom's_rough_share_of_the_motion_along_the_path": 0.98, "atoms_around_the_adatom_A": "Mg 0.00 0.00 0.00; Pt -0.01 -0.63 -2.41; Pt -0.01 2.04 -1.76; Pt 1.38 -2.35 -0.78; Pt -1.39 -2.35 -0.78; Pt 2.79 -0.53 -2.15; Pt -2.81 -0.53 -2.15; Pt 2.75 2.11 -1.87; Pt -2.76 2.11 -1.87"}}, "clean_surface": {"work_function_eV": {"r²SCAN+rVV10": 5.72, "PBEsol": 5.71, "RPBE": 5.43}}, "free_atom": {"moment_muB": {"r²SCAN+rVV10": 0.0, "PBEsol": 0.0, "RPBE": 0.0}}, "notes_on_the_results": {"doubts": ["For the terrace site, saddle on the terrace, site at the brink, saddle of the descent by a hop, saddle of the descent by exchange, site at the step's foot, saddle along the step's foot and clean slab, the program warned in r²SCAN+rVV10 that it couldn't rule out a lower magnetic state."]}, "run_times": ["r²SCAN+rVV10 relaxation of a bulk metal in the DFT code (1 atoms): 10 s on 8 vCPUs (AMD EPYC).", "r²SCAN+rVV10 relaxation of a clean slab (80 atoms): 2,589 s on 16 vCPUs (AMD EPYC).", "search for sites and paths on the learned potential PET-MAD-S v1.6.0 (81 atoms): 322 s on 8 vCPUs (AMD EPYC).", "r²SCAN+rVV10 single points that steer the search in the DFT code, 3 runs (81 atoms): 24 to 27 s each on one H100.", "search for sites and paths on the learned potential PET-OMAD-S v1.0.0, corrected to the DFT points so far, 2 runs (81 atoms): 226 to 229 s each on 8 vCPUs (AMD EPYC, Intel Xeon).", "r²SCAN+rVV10 points that settle a minimum, and its search for lower states, in the DFT code, 3 runs (81 atoms): 86 to 102 s each on one H100.", "r²SCAN+rVV10 points that settle a saddle, and its search for lower states, in the DFT code, 4 runs (81 atoms): 100 to 113 s each on one H100.", "r²SCAN+rVV10 single point of a clean slab, with the search for lower states, in the DFT code (80 atoms): 2,770 s on 16 vCPUs (Intel Xeon 6975P-C).", "r²SCAN+rVV10 states of a free atom in the DFT code (1 atoms): 65 s on 8 vCPUs (AMD EPYC).", "r²SCAN+rVV10 single points for the adatom's vibrations in the DFT code, 6 runs (81 atoms): 27 to 48 s each on one H100.", "PBEsol relaxation of a bulk metal in the DFT code (1 atoms): 7 s on 8 vCPUs (AMD EPYC).", "PBEsol relaxation of a clean slab, 2 runs (80 atoms): 91 to 442 s each on 16 vCPUs (AMD EPYC, Intel Xeon).", "PBEsol single point of a clean slab, with the search for lower states, in the DFT code (80 atoms): 520 s on 16 vCPUs (Intel Xeon).", "PBEsol states of a free atom in the DFT code (1 atoms): 6 s on 8 vCPUs (AMD EPYC).", "PBEsol points that settle a minimum, and its search for lower states, in the DFT code, 3 runs (81 atoms): 29 to 47 s each on one H100.", "PBEsol points that settle a saddle, and its search for lower states, in the DFT code, 4 runs (81 atoms): 29 to 33 s each on one H100.", "RPBE relaxation of a bulk metal in the DFT code (1 atoms): 8 s on 8 vCPUs (AMD EPYC).", "RPBE relaxation of a clean slab, 2 runs (80 atoms): 91 to 524 s each on 16 vCPUs (Intel Xeon, Intel Xeon 6975P-C).", "RPBE single point of a clean slab, with the search for lower states, in the DFT code (80 atoms): 491 s on 16 vCPUs (Intel Xeon).", "RPBE states of a free atom in the DFT code (1 atoms): 7 s on 8 vCPUs (AMD EPYC).", "RPBE points that settle a minimum, and its search for lower states, in the DFT code, 3 runs (81 atoms): 25 to 31 s each on one H100.", "RPBE points that settle a saddle, and its search for lower states, in the DFT code, 4 runs (81 atoms): 32 to 48 s each on one H100."]}